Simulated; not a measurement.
{"formula": "Ba3BiP", "space_group": "Pnma", "property": "spin–orbit splittings at the band edges", "method": {"name": "r²SCAN with spin–orbit coupling", "program": "dft", "known_error": "In our tests on 11 semiconductors with no atom heavier than tellurium, r²SCAN's split-off energies were typically 5% under the measured ones (in Carrier and Wei, arXiv:cond-mat/0403409), while its gaps are usually too narrow, and its spin splittings have had only one test against measurement (Sakano et al., arXiv:1205.3005)."}, "notes": ["The bands, and so the gap, were made self-consistent with spin–orbit coupling, with no atom moved.", "The crystal has an inversion, which with time reversal keeps every level twofold, so no band's spins are split."], "caution": "The crystal's structure or ground state is in some doubt; see the notes after the results.", "structure": {"cell": {"a": 8.824, "b": 11.883, "c": 8.239}, "sites": [["Ba", "4c", 0.0473, 0.25, 0.1125], ["Ba", "8d", 0.1937, 0.0573, 0.6896], ["Bi", "4c", 0.427, 0.25, 0.9758], ["P", "4a", 0, 0, 0]], "relaxed_in": "r²SCAN+rVV10", "starting_structure": "a guess, made by putting other elements into another crystal's structure, and relaxing or resizing it with learned potentials"}, "values": {"r²SCAN_gap_without_the_coupling_eV": 1.03, "r²SCAN_gap_with_the_coupling_eV": 0.96, "valence_top_at": "Γ", "conduction_bottom_at": "Γ", "valence_spin_splitting_meV": 0, "valence_spin_splitting_coefficient_α_eV_Å": 0, "conduction_spin_splitting_meV": 0, "conduction_spin_splitting_coefficient_α_eV_Å": 0}, "ground_state": {"method": "r²SCAN+rVV10", "program": "dft", "energy_above_hull_meV_per_atom": 0, "magnetic_order": "none"}, "notes_on_the_results": {"notes": ["Without the coupling, neither edge is a threefold level that lies clear of the other bands, so no split-off energy is given.", "The remaining notes are on the crystal's structure and ground state.", "Learned potentials relaxed some other structures of this formula and put them higher, and DFT didn't calculate them, so one may still be lower.", "Spin–orbit coupling narrows the gap in r²SCAN+rVV10 little, if at all. In our tests on such compounds of Pb, Bi or Po, that gap was typically 20 to 30% narrower than HSE06's, which may itself be too wide."]}, "run_times": {"this_property": ["r²SCAN single point (20 atoms, 18 k-points): 21 s on 4 vCPUs (AMD EPYC).", "r²SCAN single point (20 atoms, 54 k-points): 13 s on 16 vCPUs (AMD EPYC).", "r²SCAN single point with band energies (20 atoms, 18 k-points, bands at 47 k-points): 23 s on 16 vCPUs (AMD EPYC).", "r²SCAN single point with band energies (20 atoms, 18 k-points, bands at 4 k-points): 25 s on 4 vCPUs (AMD EPYC).", "r²SCAN+SOC single point with band energies (20 atoms, 18 k-points, with a search for the band edges over many further k-points): 49 s on 16 vCPUs (AMD EPYC).", "Together these used 26 vCPU-minutes."]}}